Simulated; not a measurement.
{"formula": "MgCdTeSe", "space_group": "R3m", "property": "point defect", "of": {"defect": "Li on Mg's site"}, "method": {"name": "DD-RSH-CAM supercell at one k-point, with the atoms held where r²SCAN+rVV10 left them after a search in PBEsol, and corrected for its size", "program": "VASP 6.6.1, with our DFT code for the band gap and the permittivities, and pydefect 0.10.1 for the correction", "known_error": "Four deep acceptors' levels were 0.4 to 1.2 eV deeper than measured."}, "notes": ["Charges from +1 to −1 were calculated, in a supercell of 48 atoms whose images lie 11.7 Å apart. There, at one mean-value k-point, away from Γ, VASP relaxed ten defect structures with PBEsol, and then, with r²SCAN+rVV10, the best at each charge that the defect held. A relaxation stops, often at its first step in the second functional, once it is predicted to gain under 4 meV more in the first or 8 meV in the second, and that gain is counted. One that runs out of steps may have up to 50 meV left. The size correction (after Kumagai and Oba) uses a static permittivity of 8.5.", "Only the nearest neighbours are listed, so longer bonds may be left out.", "A shallow level's depth isn't the hybrid's own, since the model takes its mass and permittivity from the study in r²SCAN.", "The remaining notes are on the crystal's structure and ground state.", "The gap in r²SCAN+rVV10 is typically 20 to 30% too narrow, by our tests.", "With spin–orbit coupling a gap in r²SCAN+rVV10 is usually too narrow, so it needn't be nearer the real one than the gap without."], "caution": "Some of these results are doubtful; see the notes after them.", "values": {"host_band_gap_eV": 2.35, "stable_charges": [0, -1], "transition_levels": [{"charges": "0/-1", "above_valence_band_eV": 0.11, "below_conduction_band_eV": 2.24, "kind": "shallow acceptor"}]}, "structure": {"cell": {"a": 4.409, "c": 21.656}, "sites": [["Mg", "3a", 0, 0, 0], ["Cd", "3a", 0, 0, 0.4864], ["Te", "3a", 0, 0, 0.8709], ["Se", "3a", 0, 0, 0.364]], "relaxed_in": "r²SCAN+rVV10", "starting_structure": "a calculated one from the Alexandria database"}, "ground_state": {"method": "r²SCAN+rVV10", "program": "our DFT code", "energy_above_hull_meV_per_atom": 72, "magnetic_order": "none"}, "notes_on_the_results": {"notes": ["VASP then ran DD-RSH-CAM on two of the defect's structures and on the perfect cell, with the atoms held. Those are the states that were stable in r²SCAN or might become so, and the hybrid hasn't tested any other charge. The valence-band top is the perfect cell's highest level, moved by r²SCAN's step from its k-point to the true top, and the gap of 2.4 eV is DD-RSH-CAM's by our DFT code. These values leave out spin–orbit coupling, which narrows the ground state's gap by 0.26 eV. DD-RSH-CAM's share of exact exchange falls from 100% at short range to 17% at long range, which is the inverse of the crystal's electronic permittivity, and is half way between at 0.4 Å.", "As the Fermi level rises through the gap, the defect's charge goes from 0 to −1. (0/−1) is shallow: no deeper state of its hole was found, and a hydrogen-like model with a calculated band mass of 0.59 free-electron masses binds it by roughly 0.11 eV. No positive state was found to be stable in the gap.", "Counting from the valence-band top, the study from r²SCAN+rVV10's energies, in HSE06's gap of 1.8 eV, has (0/−1) shallow, about 0.11 eV from the valence-band top by a hydrogen-like model.", "At a charge of −1, it has 3 Se at 2.63 Å and 1 Te at 2.79 Å, where Mg had 3 Se at 2.63 Å and 1 Te at 2.80 Å.", "In DD-RSH-CAM some of the charge is in a band at a charge of 0, so that state is left out.", "These further numbers aren't settled. A state at a charge of 0 isn't counted, since some of the charge is in a band. If it is counted, then by DD-RSH-CAM's own states, at 0 and −1, (0/−1) lies 0.26 eV above the valence-band top. The energy of so spread a hole depends on the cell. At its one k-point, the perfect crystal's highest filled level lies 0.23 eV below the valence-band top, and the hole gains up to 0.28 eV by exchange with itself."]}, "run_times": {"this_property": ["Our DFT code, r²SCAN DFPT permittivity and Born charges with their ground state (4 atoms, 196 k-points, further k-points of its own for the field's response): 46 s on 4 vCPUs (AMD EPYC).", "Our DFT code, RPA@r²SCAN dielectric matrix at one q-point with its ground state (4 atoms, 4 k-points, 1,091 empty bands, 150 eV screening cutoff): 9 s on 16 vCPUs (AMD EPYC).", "Our DFT code, DD-RSH-CAM single point (4 atoms, 108 k-points): 28 s on 16 vCPUs (AMD EPYC).", "Our DFT code, r²SCAN single point, 2 runs (4 atoms): 7 s (108 k-points) and 10 s (338 k-points) on 4 vCPUs (AMD EPYC).", "Our DFT code, r²SCAN single point with band energies, 2 runs (4 atoms, 108 k-points): 6 s (bands at 3 k-points) and 11 s (bands at 68 k-points) on 4 vCPUs (AMD EPYC).", "Our DFT code, HSE06 single point (4 atoms, 108 k-points): 18 s on 16 vCPUs (AMD EPYC).", "Our DFT code, r²SCAN single point with band energies (4 atoms, 196 k-points, bands at 4 k-points): 11 s on 4 vCPUs (Intel Xeon Platinum 8124M).", "Our DFT code, r²SCAN DFPT Γ-point phonons, permittivity and Born charges with their ground state (4 atoms, 108 k-points, 256-point k-mesh for the density and further k-points of its own for the field's response): 78 s on 4 vCPUs (Intel Xeon 6975P-C).", "pydefect, finite-size charge corrections, 10 runs: 2 to 4 s each on 4 vCPUs, summing to 23 s.", "Its runs, timed or not, include those on the perfect crystal, and the semilocal search for the defect's structures."]}}